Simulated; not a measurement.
{"series": "AlN with n Sr on cation sites and n Si on cation sites, in a cell of 48 formula units, stress-free", "what_changes": "the number n", "about": "These values are gathered from the members' own records, and the series may have further members that aren't given here. A pair of members is compared in the methods that have both. The methods disagree on it if two put it in opposite orders, each by more than any stated margin, and it's otherwise too close to tell if one is within that margin. Signs are counted likewise. A percentage is null where the mean size is within the margin. Agreement between methods doesn't show that they're right.", "quantities": [{"quantity": "the rock salt phase's energy over the wurtzite phase's, in meV per formula unit", "methods_and_checks": ["DFT, from structures that the learned potential PET-MAD proposed. Each semilocal functional has its own relaxations, and any other method is a single point on those of r²SCAN+rVV10. Rock salt's cations are always quasi-random. The nearest checks against measurements follow, for r²SCAN+rVV10. The dopant's share past which rock salt is lower than wurtzite, against where it first appears in films: 33% off on 4 values (mark 25%). This missed our marks. It's 49% against 35 to 40% in AlScN, 37% against 58% in ZnMgO, and 19% against 30% in AlCrN."], "members": [{"member": "n = 0 (Al48N48)", "r²SCAN+rVV10": 300.9, "r²SCAN": 342.2, "PBEsol": 208.7, "LDA": 194.0, "HSE06": 290.4, "RPA@r²SCAN": 313.4}, {"member": "n = 2 (Al44Sr2Si2N48)", "r²SCAN+rVV10": 422.4, "r²SCAN": 463.3, "PBEsol": 316.4, "LDA": 307.2, "HSE06": 412.0}, {"member": "n = 4 (Al40Sr4Si4N48)", "r²SCAN+rVV10": 455.5, "r²SCAN": 489.9, "PBEsol": 352.5, "LDA": 347.6, "HSE06": 449.6}, {"member": "n = 6 (Al36Sr6Si6N48)", "note": "No value, as the rock salt phase distorted past our own limit of 0.40 Å rms."}, {"member": "n = 8 (Al32Sr8Si8N48)", "note": "No value, as the wurtzite phase had 1 of its 24 columns turn over."}, {"member": "n = 12 (Al24Sr12Si12N48)", "note": "No value, as the wurtzite phase had 1 of its 24 columns turn over."}], "agreement": {"margin": 2.0, "all methods": {"on_each_member's_sign": {"agree": 3, "disagree": 0}, "on_each_pair's_order": {"agree": 3, "disagree": 0}}, "r²SCAN against r²SCAN+rVV10": {"on_each_member's_sign": {"agree": 3, "disagree": 0}, "on_each_pair's_order": {"agree": 3, "disagree": 0}, "mean_difference": 38.9, "mean_absolute_difference_as_percent_of_the_mean_size": 9.9, "mean_absolute_difference_in_changes_between_members_as_percent_of_their_mean_size": 4.5}, "PBEsol against r²SCAN+rVV10": {"on_each_member's_sign": {"agree": 3, "disagree": 0}, "on_each_pair's_order": {"agree": 3, "disagree": 0}, "mean_difference": -100.0, "mean_absolute_difference_as_percent_of_the_mean_size": 25.6, "mean_absolute_difference_in_changes_between_members_as_percent_of_their_mean_size": 8.9}, "LDA against r²SCAN+rVV10": {"on_each_member's_sign": {"agree": 3, "disagree": 0}, "on_each_pair's_order": {"agree": 3, "disagree": 0}, "mean_difference": -110.0, "mean_absolute_difference_as_percent_of_the_mean_size": 28.0, "mean_absolute_difference_in_changes_between_members_as_percent_of_their_mean_size": 5.4}, "HSE06 against r²SCAN+rVV10": {"on_each_member's_sign": {"agree": 3, "disagree": 0}, "on_each_pair's_order": {"agree": 3, "disagree": 0}, "mean_difference": -8.93, "mean_absolute_difference_as_percent_of_the_mean_size": 2.3, "mean_absolute_difference_in_changes_between_members_as_percent_of_their_mean_size": 3.0}}}, {"quantity": "the wurtzite phase's gap, in eV", "methods_and_checks": ["DFT, from structures that the learned potential PET-MAD proposed. Each semilocal functional has its own relaxations, and any other method is a single point on those of r²SCAN+rVV10. The gap counts a defect's level. The nearest checks against measurements follow. The HSE06 gap, against AlScN, AlBN, AlYN and ZnMgO films: 12% off on 13 values (mark 10%); the changes are 39% off; 7 of 8 go the right way. This missed our marks."], "members": [{"member": "n = 0 (Al48N48)", "r²SCAN+rVV10": 4.89, "r²SCAN": 4.9, "PBEsol": 4.11, "LDA": 4.42, "HSE06": 5.63, "G₀W₀@r²SCAN": 6.42}, {"member": "n = 2 (Al44Sr2Si2N48)", "r²SCAN+rVV10": 3.88, "r²SCAN": 3.9, "PBEsol": 3.2, "LDA": 3.46, "HSE06": 4.68}, {"member": "n = 4 (Al40Sr4Si4N48)", "r²SCAN+rVV10": 3.34, "r²SCAN": 3.35, "PBEsol": 2.71, "LDA": 2.94, "HSE06": 4.12}, {"member": "n = 6 (Al36Sr6Si6N48)", "r²SCAN+rVV10": 2.44, "r²SCAN": 2.45, "PBEsol": 1.92, "LDA": 2.13, "HSE06": 3.21}, {"member": "n = 8 (Al32Sr8Si8N48)", "note": "No value, as the wurtzite phase had 1 of its 24 columns turn over."}, {"member": "n = 12 (Al24Sr12Si12N48)", "note": "No value, as the wurtzite phase had 1 of its 24 columns turn over."}], "agreement": {"margin": 0.03, "all methods": {"on_each_member's_sign": {"agree": 4, "disagree": 0}, "on_each_pair's_order": {"agree": 6, "disagree": 0}}, "r²SCAN against r²SCAN+rVV10": {"on_each_member's_sign": {"agree": 4, "disagree": 0}, "on_each_pair's_order": {"agree": 6, "disagree": 0}, "mean_difference": 0.0125, "mean_absolute_difference_as_percent_of_the_mean_size": 0.3, "mean_absolute_difference_in_changes_between_members_as_percent_of_their_mean_size": 0.4}, "PBEsol against r²SCAN+rVV10": {"on_each_member's_sign": {"agree": 4, "disagree": 0}, "on_each_pair's_order": {"agree": 6, "disagree": 0}, "mean_difference": -0.652, "mean_absolute_difference_as_percent_of_the_mean_size": 17.9, "mean_absolute_difference_in_changes_between_members_as_percent_of_their_mean_size": 10.5}, "LDA against r²SCAN+rVV10": {"on_each_member's_sign": {"agree": 4, "disagree": 0}, "on_each_pair's_order": {"agree": 6, "disagree": 0}, "mean_difference": -0.4, "mean_absolute_difference_as_percent_of_the_mean_size": 11.0, "mean_absolute_difference_in_changes_between_members_as_percent_of_their_mean_size": 6.3}, "HSE06 against r²SCAN+rVV10": {"on_each_member's_sign": {"agree": 4, "disagree": 0}, "on_each_pair's_order": {"agree": 6, "disagree": 0}, "mean_difference": 0.773, "mean_absolute_difference_as_percent_of_the_mean_size": 21.2, "mean_absolute_difference_in_changes_between_members_as_percent_of_their_mean_size": 2.4}}}, {"quantity": "the barrier to uniform reversal by the layered hexagonal structure, in meV per formula unit", "methods_and_checks": ["DFT, from structures that the learned potential PET-MAD proposed. Each semilocal functional has its own relaxations, and any other method is a single point on those of r²SCAN+rVV10. A barrier is its top over the starting state, so it leaves out the larger climb from any lower structure on the way. Barriers have no measured values. The nearest checks against measurements follow, for r²SCAN+rVV10. The steepest slope of a uniform reversal's energy against its polarisation, in stress-free cells, against alloy films' coercive fields: 4.0 times as large on 9 values (mark 50%). This missed our marks. In clamped AlScN it's 6 times. Films switch by nuclei and moving walls. That slope's relative changes, against those of coercive fields: the changes are 39% off; 12 of 14 go the right way. This met our marks."], "members": [{"member": "n = 0 (Al48N48)", "r²SCAN+rVV10": 226.2, "r²SCAN": 234.8, "PBEsol": 194.5, "LDA": 194.1, "HSE06": 223.6, "RPA@r²SCAN": 243.0}, {"member": "n = 2 (Al44Sr2Si2N48)", "r²SCAN+rVV10": 287.6, "r²SCAN": 296.6, "PBEsol": 244.6, "LDA": 245.1, "HSE06": 283.1}, {"member": "n = 4 (Al40Sr4Si4N48)", "r²SCAN+rVV10": 320.8, "r²SCAN": 329.8, "PBEsol": 268.4, "LDA": 269.9, "HSE06": 313.9}, {"member": "n = 6 (Al36Sr6Si6N48)", "r²SCAN+rVV10": 349.0, "r²SCAN": 357.8, "PBEsol": 295.8, "LDA": 296.8, "HSE06": 344.5}, {"member": "n = 8 (Al32Sr8Si8N48)", "note": "No value, as the wurtzite phase had 1 of its 24 columns turn over."}, {"member": "n = 12 (Al24Sr12Si12N48)", "note": "No value, as the wurtzite phase had 1 of its 24 columns turn over."}], "agreement": {"margin": 2.0, "all methods": {"on_each_member's_sign": {"agree": 4, "disagree": 0}, "on_each_pair's_order": {"agree": 6, "disagree": 0}}, "r²SCAN against r²SCAN+rVV10": {"on_each_member's_sign": {"agree": 4, "disagree": 0}, "on_each_pair's_order": {"agree": 6, "disagree": 0}, "mean_difference": 8.85, "mean_absolute_difference_as_percent_of_the_mean_size": 3.0, "mean_absolute_difference_in_changes_between_members_as_percent_of_their_mean_size": 0.3}, "PBEsol against r²SCAN+rVV10": {"on_each_member's_sign": {"agree": 4, "disagree": 0}, "on_each_pair's_order": {"agree": 6, "disagree": 0}, "mean_difference": -45.1, "mean_absolute_difference_as_percent_of_the_mean_size": 15.2, "mean_absolute_difference_in_changes_between_members_as_percent_of_their_mean_size": 18.4}, "LDA against r²SCAN+rVV10": {"on_each_member's_sign": {"agree": 4, "disagree": 0}, "on_each_pair's_order": {"agree": 6, "disagree": 0}, "mean_difference": -44.4, "mean_absolute_difference_as_percent_of_the_mean_size": 15.0, "mean_absolute_difference_in_changes_between_members_as_percent_of_their_mean_size": 17.1}, "HSE06 against r²SCAN+rVV10": {"on_each_member's_sign": {"agree": 4, "disagree": 0}, "on_each_pair's_order": {"agree": 6, "disagree": 0}, "mean_difference": -4.63, "mean_absolute_difference_as_percent_of_the_mean_size": 1.6, "mean_absolute_difference_in_changes_between_members_as_percent_of_their_mean_size": 3.2}}}, {"quantity": "the barrier on the lowest free path found, in meV per formula unit", "methods_and_checks": ["DFT, from structures that the learned potential PET-MAD proposed. Each semilocal functional has its own relaxations, and any other method is a single point on those of r²SCAN+rVV10. A barrier is its top over the starting state, so it leaves out the larger climb from any lower structure on the way. On a free path the rows of atoms needn't reverse in step, so its barrier depends on the cell's size. The main method is r²SCAN+rVV10. The other methods have only the saddle that is highest in the main one. Barriers have no measured values. The nearest checks against measurements follow, for r²SCAN+rVV10. The steepest slope of a uniform reversal's energy against its polarisation, in stress-free cells, against alloy films' coercive fields: 4.0 times as large on 9 values (mark 50%). This missed our marks. In clamped AlScN it's 6 times. Films switch by nuclei and moving walls. That slope's relative changes, against those of coercive fields: the changes are 39% off; 12 of 14 go the right way. This met our marks."], "members": [{"member": "n = 0 (Al48N48)", "r²SCAN+rVV10": 95.0, "r²SCAN": 91.4, "PBEsol": 92.5, "LDA": 96.0, "HSE06": 92.0}, {"member": "n = 2 (Al44Sr2Si2N48)", "r²SCAN+rVV10": 90.2, "r²SCAN": 86.0, "PBEsol": 88.4, "LDA": 92.2, "HSE06": 86.5}, {"member": "n = 4 (Al40Sr4Si4N48)", "r²SCAN+rVV10": 79.7, "r²SCAN": 77.0, "PBEsol": 75.1, "LDA": 77.7, "HSE06": 76.0}, {"member": "n = 6 (Al36Sr6Si6N48)", "r²SCAN+rVV10": 58.9, "r²SCAN": 55.5, "PBEsol": 58.5, "LDA": 61.3, "HSE06": 56.0}, {"member": "n = 8 (Al32Sr8Si8N48)", "note": "No value, as the wurtzite phase had 1 of its 24 columns turn over."}, {"member": "n = 12 (Al24Sr12Si12N48)", "note": "No value, as the wurtzite phase had 1 of its 24 columns turn over."}], "agreement": {"margin": 2.0, "all methods": {"on_each_member's_sign": {"agree": 4, "disagree": 0}, "on_each_pair's_order": {"agree": 6, "disagree": 0}}, "r²SCAN against r²SCAN+rVV10": {"on_each_member's_sign": {"agree": 4, "disagree": 0}, "on_each_pair's_order": {"agree": 6, "disagree": 0}, "mean_difference": -3.47, "mean_absolute_difference_as_percent_of_the_mean_size": 4.3, "mean_absolute_difference_in_changes_between_members_as_percent_of_their_mean_size": 4.0}, "PBEsol against r²SCAN+rVV10": {"on_each_member's_sign": {"agree": 4, "disagree": 0}, "on_each_pair's_order": {"agree": 6, "disagree": 0}, "mean_difference": -2.33, "mean_absolute_difference_as_percent_of_the_mean_size": 2.9, "mean_absolute_difference_in_changes_between_members_as_percent_of_their_mean_size": 11.2}, "LDA against r²SCAN+rVV10": {"on_each_member's_sign": {"agree": 4, "disagree": 0}, "on_each_pair's_order": {"agree": 6, "disagree": 0}, "mean_difference": 0.85, "mean_absolute_difference_as_percent_of_the_mean_size": 2.3, "mean_absolute_difference_in_changes_between_members_as_percent_of_their_mean_size": 12.0}, "HSE06 against r²SCAN+rVV10": {"on_each_member's_sign": {"agree": 4, "disagree": 0}, "on_each_pair's_order": {"agree": 6, "disagree": 0}, "mean_difference": -3.33, "mean_absolute_difference_as_percent_of_the_mean_size": 4.1, "mean_absolute_difference_in_changes_between_members_as_percent_of_their_mean_size": 2.6}}}, {"quantity": "the polarisation that reverses by the layered hexagonal structure, in μC/cm²", "methods_and_checks": ["DFT, from structures that the learned potential PET-MAD proposed. Each semilocal functional has its own relaxations, and any other method is a single point on those of r²SCAN+rVV10. The nearest checks against measurements follow, for r²SCAN+rVV10. The polarisation, against the remanent one of AlScN, AlBN, AlYN, AlGdN, GaScN and ZnMgO films: 7% off on 15 values (mark 10%); the changes are 37% off; 6 of 6 go the right way. This met our marks."], "members": [{"member": "n = 0 (Al48N48)", "r²SCAN+rVV10": 135.0, "r²SCAN": 134.7, "PBEsol": 133.8, "LDA": 136.0}, {"member": "n = 2 (Al44Sr2Si2N48)", "r²SCAN+rVV10": 132.9, "r²SCAN": 132.7, "PBEsol": 131.9, "LDA": 134.0}, {"member": "n = 4 (Al40Sr4Si4N48)", "r²SCAN+rVV10": 131.5, "r²SCAN": 131.1, "PBEsol": 130.5, "LDA": 132.5}, {"member": "n = 6 (Al36Sr6Si6N48)", "r²SCAN+rVV10": 128.4, "r²SCAN": 128.0, "PBEsol": 127.4, "LDA": 129.4}, {"member": "n = 8 (Al32Sr8Si8N48)", "note": "No value, as the wurtzite phase had 1 of its 24 columns turn over."}, {"member": "n = 12 (Al24Sr12Si12N48)", "note": "No value, as the wurtzite phase had 1 of its 24 columns turn over."}], "agreement": {"margin": 0.3, "all methods": {"on_each_member's_sign": {"agree": 4, "disagree": 0}, "on_each_pair's_order": {"agree": 6, "disagree": 0}}, "r²SCAN against r²SCAN+rVV10": {"on_each_member's_sign": {"agree": 4, "disagree": 0}, "on_each_pair's_order": {"agree": 6, "disagree": 0}, "mean_difference": -0.325, "mean_absolute_difference_as_percent_of_the_mean_size": 0.2, "mean_absolute_difference_in_changes_between_members_as_percent_of_their_mean_size": 3.3}, "PBEsol against r²SCAN+rVV10": {"on_each_member's_sign": {"agree": 4, "disagree": 0}, "on_each_pair's_order": {"agree": 6, "disagree": 0}, "mean_difference": -1.05, "mean_absolute_difference_as_percent_of_the_mean_size": 0.8, "mean_absolute_difference_in_changes_between_members_as_percent_of_their_mean_size": 2.8}, "LDA against r²SCAN+rVV10": {"on_each_member's_sign": {"agree": 4, "disagree": 0}, "on_each_pair's_order": {"agree": 6, "disagree": 0}, "mean_difference": 1.02, "mean_absolute_difference_as_percent_of_the_mean_size": 0.8, "mean_absolute_difference_in_changes_between_members_as_percent_of_their_mean_size": 1.4}}}]}